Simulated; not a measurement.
{"formula": "USe2O7", "space_group": "P-1", "property": "Bader charges", "method": {"name": "r²SCAN+rVV10, with Bader's analysis of the density", "program": "our DFT code", "known_error": "In our tests on over 100 crystals, our DFT code's and VASP's mean charges of an element differed by 0.01 e in the median, and by about 0.3 e at most, in perchlorates, where our DFT code's match a calculation with all the electrons."}, "notes": ["Sites are numbered by element in the order of the structure's list, and are given only where an element's atoms differ by 0.05 e or more.", "A Bader charge is not an oxidation state: in a salt it's usually smaller, and in an alloy it also counts how the atoms share the space.", "Our own script averages the atoms' charges, and gives any maximum of the density on a bond between two like atoms of a non-metal or metalloid to those atoms.", "The values leave out spin–orbit coupling.", "The remaining notes are on the crystal's structure and ground state.", "Where empty 5f levels set the gap, that in r²SCAN+rVV10 can be far narrower than a hybrid functional's, and we haven't tested it against measurement.", "With spin–orbit coupling a gap in r²SCAN+rVV10 is usually too narrow, so it needn't be nearer the real one than the gap without."], "caution": "The crystal's structure or ground state is in some doubt; see the notes after the results.", "values": {"mean_charges_e": {"U": 3.09, "Se": 2.13, "O": -1.05}, "charges_of_unlike_sites_e": {"O1": -0.92, "O2": -1.15, "O3": -1.11, "O4": -1.13, "O5": -0.91, "O6": -1.03, "O7": -1.1, "O8": -1.1, "O9": -1.05, "O10": -0.91, "O11": -1.13, "O12": -0.91, "O13": -1.15, "O14": -1.11}, "mean_basin_volumes_Å3": {"U": 14.5, "Se": 15.8, "O": 15.5}}, "structure": {"cell": {"a": 6.691, "b": 9.386, "c": 11.333, "alpha": 109.56, "beta": 92.92, "gamma": 94.12}, "sites": [["U", "2i", 0.0735, 0.4541, 0.2621], ["U", "2i", 0.3702, 0.8482, 0.26], ["Se", "2i", 0.0109, 0.133, 0.3829], ["Se", "2i", 0.1565, 0.2484, 0.8491], ["Se", "2i", 0.432, 0.5406, 0.8459], ["Se", "2i", 0.4636, 0.2673, 0.3859], ["O", "2i", 0.0182, 0.3488, 0.0993], ["O", "2i", 0.0419, 0.6858, 0.2098], ["O", "2i", 0.0674, 0.7495, 0.6875], ["O", "2i", 0.0977, 0.9959, 0.2626], ["O", "2i", 0.1338, 0.5651, 0.4225], ["O", "2i", 0.2472, 0.232, 0.4652], ["O", "2i", 0.2647, 0.5061, 0.7229], ["O", "2i", 0.286, 0.1803, 0.723], ["O", "2i", 0.3061, 0.4289, 0.9286], ["O", "2i", 0.3438, 0.8719, 0.4205], ["O", "2i", 0.3471, 0.3104, 0.2676], ["O", "2i", 0.3923, 0.8169, 0.0978], ["O", "2i", 0.39, 0.5772, 0.2181], ["O", "2i", 0.4749, 0.9066, 0.6884]], "relaxed_in": "r²SCAN+rVV10", "starting_structure": "a calculated one from the Materials Project"}, "ground_state": {"method": "r²SCAN+rVV10", "program": "our DFT code", "energy_above_hull_meV_per_atom": 2, "magnetic_order": "none"}, "notes_on_the_results": {"notes": ["The basins leave out 7% of the cell, where the density is under 0.001 electrons per bohr³.", "The remaining notes are on the crystal's structure and ground state.", "The ground state's band edges weren't searched for again with spin–orbit coupling, so its gap with that may be too wide."]}, "run_times": {"this_property": ["Our DFT code, r²SCAN+rVV10 single point with Bader charges (40 atoms, 60 k-points): 56 s on 16 vCPUs (AMD EPYC)."]}}